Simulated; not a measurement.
{"material": "amorphous Ta₄₈Te₅₂ oxide", "family": "optical oxide films and glasses", "design": {"base": "Te", "second": "Ta", "second_percent": 48, "third": null, "third_percent": 0, "fourth": null, "fourth_percent": 0}, "nominal_atomic_percent": {"O": 69.14, "Ta": 14.81, "Te": 16.05}, "method": "One cell of this glass, which learned potentials quenched from the melt and DFT then relaxed. One cell's values scatter about the glass's. Springs kept the hot anions from pairing. So fast a quench leaves more disorder than a real glass has, and the composition may really crystallise or unmix. VASP then calculated the cells in r²SCAN+rVV10 at one k-point, without spin. A cell counts as relaxed if no force is over 0.15 eV/Å. A learned potential proposes how the ions follow a strain or a field, and directions in which it slides are pinned. That can leave one cell's modulus a fifth too high. The moduli are Voigt's averages, an upper bound. Neighbours are counted within 1.32 times the cation's usual distance to its three nearest anions, and their means are over the cations. The mean bond length averages each kind of bond's median. The formation energy is from the elements' crystals and molecules, whose runs had their own cutoff and k-meshes, with no correction. The electrons' responses are plain r²SCAN's. The spectrum is of independent electrons on a finer mesh, with the empty bands raised by HSE06's shift. Tauc's line is fitted where α is 30,000 to 200,000 per cm, and no gap is given where it ends well below the cells' lowest transitions. The index is at 633 nm, from ε∞ in a finite field, with that spectrum's dispersion.", "check_against_measurements": {"summary": "Against measurements on dense films and bulk glasses of oxides and oxynitrides, this method's mean error, and its root-mean-square error in a change, were: density 1% low and 5% (45 cases); Young's modulus 18% low and 21% (29 cases); index 1% high and 3% (34 cases); dielectric constant κ 3% low and 37% (76 cases); Tauc gap 13% low and 23% (31 cases, and 1 with no value). Over amorphous materials of all sorts, they were 1% high and 2% for 50 bond lengths, and 1% high and 13% for 53 coordination numbers. No formation energy or thermal conductivity was compared.", "properties": {"density": {"bar": "met", "least_change_taken_as_resolved": "12%"}, "Young's modulus": {"bar": "missed, with an error in a change of 21% (23% among films), against a bar of 11% and 64% for predicting no change", "least_change_taken_as_resolved": "26%"}, "refractive index": {"bar": "missed, with an error in a change of 4.1% among films, against a bar of 3.5% and 19% for predicting no change", "least_change_taken_as_resolved": "7%"}, "dielectric constant κ": {"bar": "missed, with an error in a change of 37% (45% among films), against a bar of 15% and 90% for predicting no change", "least_change_taken_as_resolved": "57%"}, "Tauc gap": {"bar": "missed, with an error in a change of 23%, against a bar of 9% and 39% for predicting no change", "least_change_taken_as_resolved": "26%"}, "mean bond length": {"bar": "missed, with an error in a change of 2.7% among films, against a bar of 2% and 22% for predicting no change", "least_change_taken_as_resolved": "4%"}, "mean coordination number": {"bar": "missed, with an error in a change of 13% (15% among films), against a bar of 10% and 69% for predicting no change", "least_change_taken_as_resolved": "17%"}}}, "atoms_in_the_cell": {"O": 67, "Ta": 14, "Te": 16}, "density_g_per_cm3": 6.145, "mean_coordination": 4.567, "mean_bond_length_angstrom": 1.938, "formation_energy_ev_per_atom": -2.06, "failures": ["It gave no elastic constants. They came out unstable, which this method's noise can cause."], "structure_from_the_learned_potential": {"cubic_cell_side_angstrom": 11.472, "positions_angstrom": {"O": [[1.091, 10.417, 0.075], [9.874, 2.843, 10.829], [1.861, 9.064, 6.078], [0.826, 0.429, 6.547], [0.464, 3.904, 0.976], [0.762, 6.653, 9.416], [5.383, 4.472, 1.906], [11.101, 5.654, 5.945], [2.457, 1.676, 0.598], [6.93, 7.361, 7.243], [0.931, 2.458, 9.95], [10.516, 10.256, 3.28], [7.255, 5.71, 0.459], [3.653, 8.79, 11.268], [9.507, 0.166, 10.893], [8.305, 2.694, 8.107], [5.607, 4.109, 4.53], [2.491, 2.284, 7.813], [4.717, 0.063, 6.804], [5.278, 10.483, 10.113], [0.21, 6.902, 2.584], [7.875, 10.524, 2.756], [8.907, 8.207, 4.112], [5.344, 10.46, 1.437], [8.946, 4.426, 5.921], [9.572, 6.914, 8.532], [4.445, 8.849, 6.75], [2.064, 8.891, 9.352], [1.897, 2.34, 3.355], [0.034, 3.16, 7.447], [10.214, 9.195, 0.815], [1.417, 11.355, 9.036], [4.446, 2.383, 2.962], [7.537, 9.516, 0.164], [6.117, 7.697, 10.11], [6.372, 9.858, 5.03], [2.516, 6.417, 6.912], [3.618, 2.001, 5.359], [10.323, 1.066, 8.618], [7.25, 2.062, 4.421], [1.834, 5.175, 2.783], [0.824, 0.27, 2.31], [4.074, 4.096, 7.102], [6.079, 2.549, 6.755], [10.766, 9.16, 9.715], [8.263, 9.099, 9.232], [1.601, 9.041, 2.514], [3.477, 6.315, 1.044], [1.631, 3.965, 5.682], [4.814, 1.677, 9.103], [7.362, 0.471, 9.585], [1.336, 7.517, 0.411], [4.768, 6.519, 5.381], [7.619, 5.421, 9.298], [10.678, 9.702, 5.893], [7.676, 0.238, 6.618], [7.342, 6.167, 4.68], [7.167, 2.872, 10.513], [6.649, 1.451, 1.924], [11.151, 3.65, 3.854], [9.724, 5.772, 3.688], [9.878, 5.333, 1.235], [5.065, 4.854, 10.438], [2.942, 7.495, 3.949], [5.682, 7.605, 1.313], [9.784, 2.061, 5.716], [7.868, 4.175, 2.602]], "Ta": [[2.098, 7.034, 2.282], [7.641, 7.343, 8.895], [0.691, 1.445, 8.217], [5.703, 8.989, 0.04], [5.332, 5.765, 0.647], [9.234, 9.824, 10.786], [10.825, 3.746, 5.753], [8.886, 1.735, 9.661], [3.278, 7.702, 5.817], [0.229, 9.972, 1.772], [11.346, 4.994, 2.53], [7.962, 1.967, 6.259], [4.371, 1.916, 7.118], [6.403, 3.069, 3.018]], "Te": [[0.122, 2.253, 0.156], [2.466, 7.273, 10.425], [2.649, 0.937, 2.279], [6.0, 10.066, 6.824], [3.268, 3.464, 4.165], [9.242, 6.382, 5.446], [5.755, 0.813, 10.508], [8.321, 5.997, 2.064], [2.222, 4.425, 7.444], [2.532, 10.506, 10.338], [8.984, 10.009, 4.436], [6.173, 11.297, 2.927], [6.129, 5.373, 5.893], [11.202, 7.887, 8.4], [6.375, 4.026, 9.242], [0.808, 10.455, 5.317]]}}, "structure_relaxed_by_dft": {"cubic_cell_side_angstrom": 11.513, "positions_angstrom": {"O": [[1.076, 10.342, 0.063], [9.835, 2.885, 10.921], [1.851, 9.09, 6.138], [0.78, 0.373, 6.652], [0.426, 3.952, 0.951], [0.716, 6.697, 9.491], [5.438, 4.459, 1.914], [11.125, 5.683, 5.973], [2.857, 1.19, 0.57], [6.965, 7.483, 7.252], [0.885, 2.526, 10.011], [10.6, 10.279, 3.334], [7.297, 5.739, 0.472], [3.676, 8.777, 11.284], [9.487, 0.201, 10.909], [8.288, 2.735, 8.139], [5.613, 4.115, 4.523], [2.478, 2.271, 7.836], [4.727, 0.069, 6.784], [5.265, 10.567, 10.188], [0.206, 6.959, 2.626], [7.953, 10.562, 2.754], [8.943, 8.244, 4.135], [5.41, 10.503, 1.445], [8.988, 4.44, 5.943], [9.604, 6.95, 8.583], [4.463, 8.901, 6.726], [2.024, 8.919, 9.399], [2.006, 2.332, 3.131], [0.058, 3.193, 7.473], [10.211, 9.264, 0.84], [1.341, 11.446, 9.174], [4.569, 2.325, 2.993], [7.551, 9.57, 0.129], [6.14, 7.774, 10.123], [6.403, 9.926, 5.048], [2.545, 6.437, 6.998], [3.573, 1.992, 5.344], [10.327, 1.165, 8.686], [7.341, 2.119, 4.442], [1.815, 5.187, 2.755], [0.855, 0.232, 2.258], [4.072, 4.064, 7.099], [6.093, 2.543, 6.753], [10.787, 9.173, 9.784], [8.299, 9.174, 9.246], [1.665, 9.071, 2.488], [3.545, 6.349, 1.138], [1.633, 4.008, 5.703], [4.788, 1.666, 9.104], [7.307, 0.539, 9.637], [1.363, 7.474, 0.425], [4.761, 6.518, 5.394], [7.595, 5.484, 9.287], [10.713, 9.713, 5.931], [7.739, 0.268, 6.643], [7.357, 6.159, 4.694], [7.201, 2.966, 10.552], [6.768, 1.441, 1.933], [11.238, 3.678, 3.857], [9.757, 5.788, 3.724], [9.902, 5.424, 1.243], [5.093, 4.904, 10.491], [2.896, 7.503, 4.016], [5.74, 7.642, 1.303], [9.853, 2.091, 5.754], [7.931, 4.214, 2.607]], "Ta": [[2.114, 7.053, 2.308], [7.667, 7.419, 8.901], [0.663, 1.472, 8.262], [5.691, 9.024, 0.026], [5.359, 5.787, 0.678], [9.244, 9.884, 10.829], [10.901, 3.769, 5.761], [8.835, 1.774, 9.71], [3.273, 7.712, 5.866], [0.232, 9.965, 1.78], [11.37, 5.051, 2.543], [8.015, 1.998, 6.286], [4.375, 1.926, 7.118], [6.485, 3.065, 3.013]], "Te": [[0.01, 2.335, 0.133], [2.438, 7.303, 10.433], [2.717, 0.729, 2.335], [6.002, 10.109, 6.83], [3.326, 3.394, 4.077], [9.272, 6.378, 5.476], [5.687, 0.85, 10.553], [8.336, 6.036, 2.076], [2.226, 4.412, 7.461], [2.495, 10.552, 10.382], [9.041, 10.034, 4.446], [6.258, 11.335, 2.918], [6.123, 5.372, 5.87], [11.218, 7.928, 8.458], [6.377, 4.082, 9.282], [0.799, 10.474, 5.385]]}}, "run_times": ["melt and quench on the learned potential PET-MAD-S 1.6 (with VASP's single points, to correct its pressure), 6 runs (97 to 104 atoms): 8,537 to 15,334 s each on 4 vCPUs (AMD EPYC).", "r²SCAN+rVV10 relaxation in VASP, 6 runs (97 to 104 atoms): 404 to 969 s each on 16 vCPUs (AMD EPYC, Intel Xeon).", "r²SCAN response to a field in VASP, 4 runs (97 to 104 atoms): 1,326 to 2,143 s each on 16 vCPUs (AMD EPYC, Intel Xeon).", "r²SCAN+rVV10 force constants in VASP, 4 runs (97 to 104 atoms): 377 to 992 s each on 16 vCPUs (AMD EPYC, Intel Xeon).", "r²SCAN+rVV10 elastic constants in VASP, 5 runs (97 to 104 atoms): 1,110 to 1,377 s each on 16 vCPUs (AMD EPYC).", "HSE06 levels in VASP, 4 runs (97 to 104 atoms): 191 to 315 s each on 16 vCPUs (AMD EPYC, Intel Xeon).", "r²SCAN optical spectrum in VASP, 4 runs (97 to 104 atoms): 431 to 1,059 s each on 16 vCPUs (AMD EPYC, Intel Xeon).", "r²SCAN response to a field in VASP (again, by damped steps, as the Born charges had missed their sum rule) (97 atoms): 4,778 s on 16 vCPUs (AMD EPYC).", "r²SCAN+rVV10 elastic constants in VASP, with no result: 973 s on 16 vCPUs (AMD EPYC)."]}